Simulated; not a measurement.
{"series": "Loss of H from MHCl2 as a radical, in the gas", "what_changes": "the central atom, M", "about": "These values are gathered from the members' own records, and the series may have further members that aren't given here. A pair of members is compared in the methods that have both. The methods disagree on it if two put it in opposite orders, each by more than any stated margin, and it's otherwise too close to tell if one is within that margin. Signs are counted likewise. A percentage is null where the mean size is within the margin. Agreement between methods doesn't show that they're right.", "quantities": [{"quantity": "the reaction's enthalpy at 298 K, in kJ/mol", "methods_and_checks": [{"for": ["ScHCl2", "YHCl2", "LaHCl2"], "about": "Single points, in Gaussian bases, on PBE0-D3(BJ) structures, with shared vibrational and spin–orbit terms. CCSD(T) is in a triple-zeta basis, with MP2's correction to quadruple zeta. A member may never have been made. The check that follows covers only the members that are marked as within it. On 30 measured transition metals' bond enthalpies (nearly all to F, Cl or methyl, and none of them to Zr or Hf), ωB97M-V is off by a mean of 18 kJ/mol (4.8%), and passes the marks that were set beforehand."}, {"for": ["BHCl2", "AlHCl2", "GaHCl2", "InHCl2", "NHCl2", "PHCl2", "AsHCl2", "SbHCl2", "BiHCl2"], "about": "Single points, in Gaussian bases, on PBE0-D3(BJ) structures, with shared vibrational and spin–orbit terms. CCSD(T) is in a triple-zeta basis, with MP2's correction to quadruple zeta. A member may never have been made. The check that follows covers only the members that are marked as within it. On 36 measured main-group bond enthalpies (nearly all to H, halogens or alkyls, and none of them to Ga or In), ωB97M-V is off by a mean of 10 kJ/mol (3.1%), and passes the marks that were set beforehand."}], "members": [{"member": "ScHCl2", "ωB97M-V": 287.1, "PBE0-D3(BJ)": 275.8, "r²SCAN-D4": 282.8, "ωB97M(2)": 286.0, "CCSD(T)": 296.4}, {"member": "YHCl2", "ωB97M-V": 302.8, "PBE0-D3(BJ)": 281.6, "r²SCAN-D4": 286.9, "ωB97M(2)": 288.1, "CCSD(T)": 298.0}, {"member": "LaHCl2", "ωB97M-V": 298.7, "PBE0-D3(BJ)": 277.7, "r²SCAN-D4": 280.9, "ωB97M(2)": 284.6, "CCSD(T)": 288.1}, {"member": "BHCl2", "ωB97M-V": 443.7, "PBE0-D3(BJ)": 419.9, "r²SCAN-D4": 414.4, "ωB97M(2)": 440.5, "CCSD(T)": 437.8}, {"member": "AlHCl2", "ωB97M-V": 357.0, "PBE0-D3(BJ)": 331.1, "r²SCAN-D4": 334.4, "ωB97M(2)": 351.6, "CCSD(T)": 353.7}, {"member": "GaHCl2", "ωB97M-V": 324.3, "PBE0-D3(BJ)": 310.5, "r²SCAN-D4": 314.1, "ωB97M(2)": 327.1, "CCSD(T)": 330.9}, {"member": "InHCl2", "ωB97M-V": 287.1, "PBE0-D3(BJ)": 269.5, "r²SCAN-D4": 271.3, "ωB97M(2)": 284.8, "CCSD(T)": 284.3}, {"member": "NHCl2", "ωB97M-V": 335.8, "PBE0-D3(BJ)": 316.0, "r²SCAN-D4": 305.6, "ωB97M(2)": 335.5, "CCSD(T)": 334.7}, {"member": "PHCl2", "note": "It's within the check.", "ωB97M-V": 304.2, "PBE0-D3(BJ)": 288.3, "r²SCAN-D4": 287.1, "ωB97M(2)": 304.3, "CCSD(T)": 303.1}, {"member": "AsHCl2", "note": "It's within the check.", "ωB97M-V": 271.4, "PBE0-D3(BJ)": 263.6, "r²SCAN-D4": 264.5, "ωB97M(2)": 275.6, "CCSD(T)": 275.2}, {"member": "SbHCl2", "note": "It's within the check.", "ωB97M-V": 255.2, "PBE0-D3(BJ)": 248.2, "r²SCAN-D4": 249.9, "ωB97M(2)": 258.6, "CCSD(T)": 258.8}, {"member": "BiHCl2", "ωB97M-V": 220.0, "PBE0-D3(BJ)": 215.4, "r²SCAN-D4": 217.6, "ωB97M(2)": 222.1, "CCSD(T)": 224.7}], "agreement": {"margin": 4.0, "all methods": {"on_each_member's_sign": {"agree": 12, "disagree": 0}, "on_each_pair's_order": {"agree": 58, "disagree": 2, "too_close_to_tell": 6}}, "PBE0-D3(BJ) against ωB97M-V": {"on_each_member's_sign": {"agree": 12, "disagree": 0}, "on_each_pair's_order": {"agree": 62, "disagree": 0, "too_close_to_tell": 4}, "mean_difference": -15.8, "mean_absolute_difference_as_percent_of_the_mean_size": 5.1, "mean_absolute_difference_in_changes_between_members_as_percent_of_their_mean_size": 13.5}, "r²SCAN-D4 against ωB97M-V": {"on_each_member's_sign": {"agree": 12, "disagree": 0}, "on_each_pair's_order": {"agree": 62, "disagree": 1, "too_close_to_tell": 3}, "mean_difference": -14.8, "mean_absolute_difference_as_percent_of_the_mean_size": 4.8, "mean_absolute_difference_in_changes_between_members_as_percent_of_their_mean_size": 17.9}, "ωB97M(2) against ωB97M-V": {"on_each_member's_sign": {"agree": 12, "disagree": 0}, "on_each_pair's_order": {"agree": 59, "disagree": 0, "too_close_to_tell": 7}, "mean_difference": -2.37, "mean_absolute_difference_as_percent_of_the_mean_size": 1.5, "mean_absolute_difference_in_changes_between_members_as_percent_of_their_mean_size": 11.2}, "CCSD(T) against ωB97M-V": {"on_each_member's_sign": {"agree": 12, "disagree": 0}, "on_each_pair's_order": {"agree": 60, "disagree": 1, "too_close_to_tell": 5}, "mean_difference": -0.133, "mean_absolute_difference_as_percent_of_the_mean_size": 1.6, "mean_absolute_difference_in_changes_between_members_as_percent_of_their_mean_size": 11.1}}}, {"quantity": "the length of the bond that breaks, in Å", "methods_and_checks": ["Relaxed in PBE0-D3(BJ), in the DFT code. On 33 measured gas-phase bond lengths, PBE0-D3(BJ) is off by a mean of 0.009 Å (0.5%), and passes the marks that were set beforehand."], "members": [{"member": "ScHCl2", "PBE0-D3(BJ)": 1.794}, {"member": "YHCl2", "PBE0-D3(BJ)": 1.965}, {"member": "LaHCl2", "PBE0-D3(BJ)": 2.079}, {"member": "BHCl2", "PBE0-D3(BJ)": 1.186}, {"member": "AlHCl2", "PBE0-D3(BJ)": 1.561}, {"member": "GaHCl2", "PBE0-D3(BJ)": 1.528}, {"member": "InHCl2", "PBE0-D3(BJ)": 1.695}, {"member": "NHCl2", "PBE0-D3(BJ)": 1.018}, {"member": "PHCl2", "PBE0-D3(BJ)": 1.421}, {"member": "AsHCl2", "PBE0-D3(BJ)": 1.527}, {"member": "SbHCl2", "PBE0-D3(BJ)": 1.717}, {"member": "BiHCl2", "PBE0-D3(BJ)": 1.797}]}]}